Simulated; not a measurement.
{"formula": "Sr4Cu3Ag", "space_group": "Pmm2", "property": "plasma frequency and Fermi velocity", "method": {"name": "r²SCAN", "program": "The DFT code and BoltzTraP2 26.3.1", "known_error": "In our tests on 28 metals, its plasma frequencies missed the measured ones by 13% in the median and were mostly too high, most of all in the magnets Fe and FeSn, at 1.7 and 2.6 times the measured."}, "notes": ["BoltzTraP2 interpolated the bands from 1045 irreducible k-points. The sums over the Fermi surface are at 300 K, without spin–orbit coupling. The plasma frequency is Drude's, unscreened. All electrons are taken to have one mean free path λ, which isn't calculated. Correlations that make electrons heavier are left out."], "structure": {"cell": {"a": 4.479, "b": 4.48, "c": 11.609}, "sites": [["Sr", "1a", 0, 0, 0], ["Sr", "1b", 0, 0.5, 0.4982], ["Sr", "1c", 0.5, 0, 0.7145], ["Sr", "1d", 0.5, 0.5, 0.2238], ["Cu", "1a", 0, 0, 0.3116], ["Cu", "1b", 0, 0.5, 0.7957], ["Cu", "1c", 0.5, 0, 0.4099], ["Ag", "1d", 0.5, 0.5, 0.919]], "relaxed_in": "r²SCAN", "starting_structure": "a calculated one from the Alexandria database"}, "values": {"plasma_frequency_eV": 4.0, "rms_fermi_velocity_1e5_m_per_s": 5.53, "resistivity_times_mean_free_path_1e-16_ohm_m2": 18.8, "lowest_plasma_frequency_eV": 2.99, "highest_plasma_frequency_eV": 4.73, "resistivity_times_mean_free_path_along_best_axis_1e-16_ohm_m2": 14.3, "resistivity_times_mean_free_path_along_worst_axis_1e-16_ohm_m2": 32.0}, "ground_state": {"method": "r²SCAN", "program": "dft", "energy_above_hull_meV_per_atom": 42, "magnetic_order": "none"}, "notes_on_the_results": {"notes": ["The plasma frequency is 4.73 eV along a, 4.09 along b and 2.99 along c, with a root mean square of 4.00. On their own k-mesh, these sums have 0.58 states per eV and atom at the Fermi level.", "The resistivity times λ is 14.3 × 10⁻¹⁶ Ω m² along a, 17.1 along b and 32.0 along c, with a harmonic mean of 18.8."]}, "run_times": {"this_property": ["r²SCAN single point with band energies (8 atoms, 196 k-points, bands at 72 k-points): 62 s on 4 vCPUs (Intel Xeon).", "r²SCAN single point with band energies, 6 runs (8 atoms, 196 k-points): from 12 s (bands at 168 k-points) to 40 s (bands at 1,045 k-points) on 16 vCPUs (AMD EPYC), summing to 2.4 min.", "BoltzTraP2, band interpolation and Boltzmann transport, 4 runs (8 atoms, 5 bands): from 5 s (72 irreducible k-points) to 11 s (1,045 irreducible k-points) on 4 vCPUs (AMD EPYC), summing to 27 s.", "Together these used 45 vCPU-minutes."]}}